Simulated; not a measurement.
{"series": "The resistivity of foreign atoms between the sites of HfSi", "what_changes": "the foreign element", "about": "These values are gathered from the members' own records, and the series may have further members that aren't given here. A pair of members is compared in the methods that have both. The methods disagree on it if two put it in opposite orders, each by more than any stated margin, and it's otherwise too close to tell if one is within that margin. Signs are counted likewise. A percentage is null where the mean size is within the margin. Agreement between methods doesn't show that they're right.", "quantities": [{"quantity": "the added resistivity in the dilute limit, in µΩ·cm per at.%, as a mean over directions", "methods_and_checks": ["The cold residual resistivity of a lone relaxed defect, by plane-wave PAW DFT, with no spin–orbit coupling. This method passed its lab check on elemental metals. The main method differed from the measured residual resistivities of 67 solutes and vacancies, in 12 elemental metals, by 30% on average, where our limit for passing is 35%. The 6 vacancies were off by a factor of 1.6 on average (5 too high), and the 12 solutes in cobalt by a factor of 1.6 on average (11 too low). The worst was a magnetic solute, too low by a factor of 4.9 in r²SCAN, but within a quarter in three other functionals. The main method differed from 6 less certain values, among them Ru's only two, by a factor of 2.3 on average. We found no measurement for Rh, Ir or a compound."], "members": [{"member": "C", "note": "Defects add very much in this crystal, as they do in semimetals. The value is only the slope at vanishing concentration, with the pure, cold crystal's Fermi level. A whole at.% would shift and blur the bands, and may add far less, as it may at room temperature. Spin–orbit coupling, which these values lack, raises the small cell's by 60%.", "r²SCAN": 60.4, "PBEsol": 56.2, "RPBE": 60.0, "LAK": 65.1}, {"member": "N", "note": "Defects add very much in this crystal, as they do in semimetals. The value is only the slope at vanishing concentration, with the pure, cold crystal's Fermi level. A whole at.% would shift and blur the bands, and may add far less, as it may at room temperature. Spin–orbit coupling, which these values lack, raises the small cell's by 57%.", "r²SCAN": 71.6, "PBEsol": 68.1, "RPBE": 69.9, "LAK": 71.2}, {"member": "O", "note": "Defects add very much in this crystal, as they do in semimetals. The value is only the slope at vanishing concentration, with the pure, cold crystal's Fermi level. A whole at.% would shift and blur the bands, and may add far less, as it may at room temperature. Spin–orbit coupling, which these values lack, raises the small cell's by 47%.", "r²SCAN": 32.6, "PBEsol": 32.6, "RPBE": 33.0, "LAK": 32.7}, {"member": "Cl", "note": "Defects add very much in this crystal, as they do in semimetals. The value is only the slope at vanishing concentration, with the pure, cold crystal's Fermi level. A whole at.% would shift and blur the bands, and may add far less, as it may at room temperature. Spin–orbit coupling, which these values lack, raises the small cell's by 55%.", "r²SCAN": 60.7, "PBEsol": 60.7, "RPBE": 62.3, "LAK": 61.4}], "agreement": {"margin": 0.1, "all methods": {"on_each_member's_sign": {"agree": 4, "disagree": 0}, "on_each_pair's_order": {"agree": 5, "disagree": 1}}, "PBEsol against r²SCAN": {"on_each_member's_sign": {"agree": 4, "disagree": 0}, "on_each_pair's_order": {"agree": 6, "disagree": 0}, "mean_difference": -1.92, "mean_absolute_difference_as_percent_of_the_mean_size": 3.4, "mean_absolute_difference_in_changes_between_members_as_percent_of_their_mean_size": 13.7}, "RPBE against r²SCAN": {"on_each_member's_sign": {"agree": 4, "disagree": 0}, "on_each_pair's_order": {"agree": 6, "disagree": 0}, "mean_difference": -0.025, "mean_absolute_difference_as_percent_of_the_mean_size": 1.8, "mean_absolute_difference_in_changes_between_members_as_percent_of_their_mean_size": 9.1}, "LAK against r²SCAN": {"on_each_member's_sign": {"agree": 4, "disagree": 0}, "on_each_pair's_order": {"agree": 5, "disagree": 1}, "mean_difference": 1.28, "mean_absolute_difference_as_percent_of_the_mean_size": 2.6, "mean_absolute_difference_in_changes_between_members_as_percent_of_their_mean_size": 13.6}}}]}